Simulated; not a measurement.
{"material": "amorphous Sb₃₈As₁₅Se₄₇", "family": "selector and phase-change alloys", "design": {"base": "Se", "second": "As", "second_percent": 15, "third": "Sb", "third_percent": 38, "fourth": null, "fourth_percent": 0}, "nominal_atomic_percent": {"As": 15.0, "Sb": 38.0, "Se": 47.0}, "method": "One cell of this glass, which learned potentials quenched from the melt and DFT then relaxed. One cell's values scatter about the glass's. The melts were cooled under a load, which was chosen to bring six trial glasses near their measured densities. So fast a quench leaves more disorder than a real glass has, and the composition may really crystallise or unmix. VASP then calculated the cells in r²SCAN+rVV10 at one k-point, without spin. A cell counts as relaxed if no force is over 0.15 eV/Å. A learned potential proposes how the ions follow a strain or a field, and directions in which it slides are pinned. That can leave one cell's modulus a fifth too high. The moduli are Voigt's averages, an upper bound. Neighbours are counted within 0.4 Å of the sum of their covalent radii but not across four-membered rings, and their means are over the atoms. The mean bond length averages each kind of bond's median. The formation energy is from the elements' crystals and molecules, whose runs had their own cutoff and k-meshes, with no correction. The electrons' responses are plain r²SCAN's. The spectrum is of independent electrons on a finer mesh, with the empty bands raised by HSE06's shift. Tauc's line is fitted where α is 100,000 to 400,000 per cm. The index is at 1550 nm, from that spectrum alone. The index leaves out the defects' absorption, below the Tauc gap or under 0.25 eV in r²SCAN. A nearly gapless cell's index can be a fifth from the others'.", "check_against_measurements": {"summary": "Against measurements on chalcogenide films and glasses, this method's mean error, and its root-mean-square error in a change, were: density 3% low and 4% (32 cases, and 1 with no value); Young's modulus 14% low and 20% (32 cases); index 7% high and 11% (18 cases); dielectric constant κ 4% high and 24% (8 cases, and 2 with no value); Tauc gap 22% low and 29% (27 cases). Over amorphous materials of all sorts, they were 1% high and 2% for 50 bond lengths, and 1% high and 13% for 53 coordination numbers. Between like materials the Tauc gap did no better than predicting no change. There were too few cases to judge dielectric constant κ. No formation energy or thermal conductivity was compared.", "properties": {"density": {"bar": "met", "least_change_taken_as_resolved": "10%"}, "Young's modulus": {"bar": "missed, with an error in a change of 20%, against a bar of 13% and 44% for predicting no change", "least_change_taken_as_resolved": "22%"}, "refractive index": {"bar": "missed, with an error in a change of 11%, against a bar of 3.5% and 22% for predicting no change", "least_change_taken_as_resolved": "13%"}, "mean bond length": {"bar": "missed, with an error in a change of 2.7% among films, against a bar of 2% and 22% for predicting no change", "least_change_taken_as_resolved": "4%"}, "mean coordination number": {"bar": "missed, with an error in a change of 13% (15% among films), against a bar of 10% and 69% for predicting no change", "least_change_taken_as_resolved": "17%"}}, "failed": {"Tauc gap, between like materials": "an error in a change of 29%, against a bar of 9% and 24% for predicting no change"}}, "atoms_in_the_cell": {"As": 15, "Sb": 37, "Se": 46}, "density_g_per_cm3": 5.273, "youngs_modulus_gpa": 21.486, "mean_coordination": 2.653, "mean_bond_length_angstrom": 2.636, "formation_energy_ev_per_atom": -0.103, "static_dielectric_constant": 29.883, "refractive_index": 3.633, "tauc_gap_ev": 1.156, "bulk_modulus_gpa": 15.659, "shear_modulus_gpa": 8.45, "electronic_dielectric_constant": 12.787, "hse06_gap_between_levels_at_gamma_ev": 1.374, "failures": [], "structure_from_the_learned_potential": {"cubic_cell_side_angstrom": 14.155, "positions_angstrom": {"As": [[7.571, 2.68, 8.397], [12.131, 0.503, 1.547], [0.403, 3.492, 10.834], [1.985, 11.762, 11.704], [1.813, 6.305, 6.775], [12.778, 12.603, 12.939], [12.012, 4.411, 2.869], [9.581, 7.96, 3.393], [13.777, 3.657, 8.381], [13.887, 6.07, 8.078], [1.135, 14.073, 0.425], [0.148, 0.156, 2.652], [7.769, 1.112, 6.508], [0.018, 14.122, 11.464], [13.381, 12.152, 3.354]], "Sb": [[9.901, 2.002, 9.518], [9.023, 4.558, 12.918], [3.608, 9.969, 2.93], [12.428, 2.998, 0.58], [3.896, 9.758, 8.085], [9.252, 6.568, 9.472], [1.426, 6.742, 12.998], [5.74, 3.087, 3.566], [7.02, 4.977, 7.054], [3.439, 5.506, 8.731], [3.288, 1.44, 1.068], [5.491, 2.268, 10.396], [11.564, 13.141, 5.08], [2.24, 11.619, 0.235], [10.384, 13.515, 12.113], [1.608, 2.455, 6.963], [9.266, 5.517, 2.248], [11.543, 2.631, 7.209], [6.617, 5.952, 0.829], [7.942, 11.493, 3.078], [5.289, 6.626, 12.324], [6.713, 13.431, 13.824], [13.278, 6.443, 1.569], [0.55, 10.23, 4.901], [12.849, 10.595, 11.134], [8.568, 10.733, 6.964], [1.859, 4.314, 3.648], [7.262, 12.524, 10.178], [3.535, 9.635, 11.023], [4.18, 6.511, 2.25], [12.377, 6.322, 5.861], [4.015, 13.482, 12.122], [12.217, 10.829, 1.241], [1.064, 13.037, 7.982], [9.445, 9.688, 12.81], [4.938, 13.664, 4.36], [11.212, 8.752, 7.044]], "Se": [[6.619, 11.029, 5.277], [7.348, 1.224, 11.972], [8.208, 9.134, 1.846], [13.659, 3.402, 4.355], [13.566, 5.406, 11.821], [1.55, 8.624, 7.301], [2.25, 1.257, 9.104], [11.967, 8.446, 2.818], [11.43, 7.941, 9.512], [2.804, 11.502, 5.06], [1.426, 8.129, 10.781], [3.262, 5.028, 12.41], [3.186, 1.75, 12.289], [6.816, 10.292, 8.958], [6.875, 0.786, 3.119], [6.466, 4.788, 10.725], [5.45, 0.549, 6.727], [4.837, 13.465, 9.652], [4.605, 4.105, 6.819], [1.024, 6.792, 3.331], [3.05, 1.251, 3.816], [13.077, 13.311, 9.46], [11.954, 8.833, 12.897], [0.422, 9.844, 0.835], [13.456, 11.194, 6.926], [10.19, 11.178, 10.672], [8.678, 8.089, 6.726], [8.233, 7.724, 11.638], [10.433, 4.968, 6.952], [10.296, 10.909, 4.471], [9.047, 13.747, 7.869], [0.18, 0.444, 6.12], [10.695, 0.853, 3.435], [12.85, 1.984, 11.634], [4.961, 8.109, 4.136], [10.518, 4.49, 10.738], [7.877, 4.198, 4.686], [10.561, 6.251, 0.067], [9.288, 12.923, 0.21], [5.091, 7.506, 8.701], [9.938, 2.454, 14.119], [6.549, 11.229, 12.417], [6.216, 3.404, 0.988], [5.37, 11.602, 1.939], [1.683, 3.552, 1.14], [3.786, 8.236, 0.373]]}}, "structure_relaxed_by_dft": {"cubic_cell_side_angstrom": 14.287, "positions_angstrom": {"As": [[7.653, 2.684, 8.522], [12.168, 0.552, 1.494], [0.519, 3.731, 10.946], [2.084, 11.904, 11.845], [2.007, 6.476, 6.8], [12.811, 12.815, 13.244], [11.917, 4.399, 3.035], [9.785, 7.811, 3.412], [14.023, 3.714, 8.482], [14.156, 6.126, 8.043], [1.113, 0.005, 0.428], [0.038, 0.262, 2.638], [7.983, 1.231, 6.574], [0.346, 0.174, 11.244], [13.659, 12.255, 3.198]], "Sb": [[10.024, 1.936, 9.559], [8.948, 4.513, 12.967], [3.556, 10.237, 2.793], [12.294, 3.102, 0.656], [4.246, 10.032, 8.303], [9.406, 6.615, 9.531], [1.332, 7.031, 13.073], [5.8, 3.17, 3.593], [7.048, 4.984, 7.2], [3.515, 5.801, 8.928], [3.266, 1.445, 1.258], [5.38, 2.349, 10.593], [11.782, 13.139, 4.941], [2.133, 11.78, 0.262], [10.425, 13.601, 12.351], [1.54, 2.381, 6.954], [9.552, 5.352, 2.228], [11.765, 2.677, 7.332], [6.589, 6.12, 0.76], [8.136, 11.414, 3.043], [5.164, 6.679, 12.54], [6.689, 13.616, 13.944], [13.203, 6.337, 1.67], [0.815, 10.028, 5.19], [12.9, 10.7, 11.539], [8.766, 10.796, 6.864], [2.096, 4.427, 3.662], [7.279, 12.774, 10.207], [3.731, 9.82, 11.24], [4.004, 6.682, 1.856], [12.649, 6.249, 5.805], [4.084, 13.633, 12.216], [12.247, 11.243, 1.087], [1.001, 12.928, 8.123], [9.421, 9.638, 12.931], [5.097, 13.804, 4.378], [11.442, 8.698, 7.061]], "Se": [[6.763, 11.066, 5.236], [7.325, 1.226, 12.042], [8.369, 9.036, 1.883], [0.085, 3.405, 4.945], [13.684, 5.589, 11.879], [1.617, 8.768, 7.454], [1.926, 0.938, 9.508], [12.081, 8.398, 2.855], [11.596, 7.984, 9.579], [2.907, 11.555, 5.124], [1.71, 8.214, 10.761], [3.124, 5.149, 13.057], [3.286, 1.814, 12.468], [6.928, 10.472, 8.979], [6.94, 0.882, 3.106], [6.287, 4.818, 10.908], [5.677, 0.58, 6.74], [4.822, 13.638, 9.715], [4.617, 4.077, 7.195], [0.867, 6.753, 3.421], [3.087, 1.176, 3.963], [13.169, 13.279, 9.673], [11.875, 8.755, 13.035], [0.175, 10.053, 0.32], [13.53, 11.237, 6.841], [10.294, 11.278, 10.908], [8.883, 8.168, 6.777], [8.18, 7.812, 11.568], [10.694, 5.003, 7.043], [10.449, 10.875, 4.493], [9.342, 13.988, 7.899], [0.171, 0.284, 6.326], [10.748, 0.748, 3.413], [13.214, 2.106, 11.717], [4.661, 8.157, 3.907], [10.516, 4.504, 10.838], [7.849, 4.364, 4.774], [10.489, 6.22, 14.229], [9.223, 12.982, 0.261], [5.299, 7.653, 8.637], [9.882, 2.412, 14.213], [6.562, 11.456, 12.416], [6.149, 3.567, 0.998], [5.517, 11.736, 1.911], [1.436, 3.342, 1.36], [3.739, 8.654, 0.144]]}}, "run_times": ["melt and quench on a learned NEP in LAMMPS, and an anneal on PET-MAD-S 1.6, 6 runs (98 to 102 atoms): 772 to 1,103 s each on 4 vCPUs (AMD EPYC, Intel Xeon).", "r²SCAN+rVV10 relaxation in VASP, 6 runs (98 to 102 atoms): 483 to 1,266 s each on 16 vCPUs (AMD EPYC, Intel Xeon).", "r²SCAN response to a field in VASP, 4 runs (98 to 102 atoms): 2,138 to 6,138 s each on 16 vCPUs (AMD EPYC).", "r²SCAN+rVV10 force constants in VASP, 4 runs (98 to 102 atoms): 521 to 818 s each on 16 vCPUs (AMD EPYC).", "r²SCAN+rVV10 elastic constants in VASP, 6 runs (98 to 102 atoms): 775 to 1,458 s each on 16 vCPUs (AMD EPYC).", "HSE06 levels in VASP, 4 runs (98 to 102 atoms): 206 to 224 s each on 16 vCPUs (AMD EPYC).", "r²SCAN optical spectrum in VASP, 4 runs (98 to 102 atoms): 557 to 622 s each on 16 vCPUs (AMD EPYC)."]}